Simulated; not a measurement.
{"formula": "Ti3Pd3Ge2Si", "space_group": "P-62m", "property": "relaxed structure and formation energy", "method": {"name": "r²SCAN", "program": "dft", "known_error": "On alloys and other crystals with few anions or none in our tests, it missed measured formation enthalpies by 0.05 eV per atom and volumes by 1.5% on average. Its competing phases and elements may have used any of our builds. Put on one zero, their energies agreed within 0.13 meV per atom in nine of ten, but about one magnetic run in fifty ended in another state."}, "notes": ["A learned potential took the relaxation's first steps, and DFT finished it. No distortion of lower symmetry was looked for, except any that an order of spins or orbitals brings, so the crystal may be unstable against one.", "The hull is built from a list of measured and predicted phases of these elements, in the same method. Most of those were relaxed by a learned potential and then loosely by DFT, which in a few left the potential's cell as it was.", "In our tests the cohesive energies of 22 transition metals missed by 0.4 eV per atom on average, and a compound carries its elements' errors in proportion.", "The states at the Fermi level are averaged over about 0.1 eV.", "Our list of phases has no other structure of this formula, so none was compared."], "values": {"formation_energy_eV_per_atom": -0.759, "energy_above_hull_meV_per_atom": 21, "cohesive_energy_eV_per_atom": 5.07, "band_gap_eV": 0.0, "states_at_fermi_level_per_eV_per_atom": 0.25, "unenhanced_sommerfeld_coefficient_mJ_per_K2_per_mol_of_atoms": 0.59, "density_g_per_cm3": 7.71, "volume_Å3_per_atom": 15.22, "magnetic_order": "none", "dimensions_of_bonding": 3, "is_polar": false, "nearest_neighbours_Å": {"Pd–Si": 2.47, "Pd–Ge": 2.5, "Ti–Si": 2.69}, "neighbours": {"Ti": "1 Si at 2.69 Å, 4 Ge at 2.70 Å, 6 Pd (2 at 2.88 and 4 at 2.98 Å) and 4 Ti at 3.44 Å", "Pd": "2 Si at 2.47 Å, 2 Ge at 2.50 Å, 2 Pd at 2.86 Å and 6 Ti (2 at 2.88 and 4 at 2.98 Å)", "Ge": "3 Pd at 2.50 Å and 6 Ti at 2.70 Å", "Si": "6 Pd at 2.47 Å and 3 Ti at 2.69 Å"}, "shortest_distances_of_other_pairs_Å": {"Ge–Ge": 3.67, "Si–Si": 3.67}, "lowest_mixture_of_other_formulas": [{"formula": "TiPdGe", "space_group": "Pnma", "share_of_atoms": 0.667, "formation_energy_eV_per_atom": -0.735, "structure_is_from": "the Materials Project"}, {"formula": "TiPdSi", "space_group": "Pnma", "share_of_atoms": 0.333, "formation_energy_eV_per_atom": -0.869, "structure_is_from": "the Materials Project"}], "energy_above_that_mixture_meV_per_atom": 21}, "structure": {"cell": {"a": 6.564, "c": 3.67}, "sites": [["Ti", "3f", 0.4099, 0, 0], ["Pd", "3g", 0.7481, 0, 0.5], ["Ge", "2d", "1/3", "2/3", 0.5], ["Si", "1a", 0, 0, 0]], "relaxed_in": "r²SCAN", "before_relaxation": {"source": "a calculated one from the Open Quantum Materials Database", "space_group": "P-62m", "cell": {"a": 6.641, "c": 3.644}, "sites": [["Ti", "3f", 0.4086, 0, 0], ["Pd", "3g", 0.7468, 0, 0.5], ["Ge", "2d", "1/3", "2/3", 0.5], ["Si", "1a", 0, 0, 0]]}}, "notes_on_the_results": {"notes": ["The formation energy is relative to ω-Ti (lower in r²SCAN than its usual form), fcc Pd (ferromagnetic in r²SCAN, unlike the real metal; the moments lower that metal by about 10 meV per Pd atom), diamond Ge and diamond Si.", "No lower state came from starting with parallel or opposed spins.", "It has no gap, as the valence and conduction bands overlap, by at least 0.35 eV."]}, "run_times": {"relaxation_and_ground_state": ["The learned potential PET-MAD, first guess at the structure, which DFT may not use (9 atoms): 16 s on 4 vCPUs (AMD EPYC).", "r²SCAN single point, 9 runs: from 11 s (9 atoms, 270 k-points, light settings) to 53 s (18 atoms, 135 k-points, spin-polarised, light settings) on 4 vCPUs, summing to 3.6 min.", "r²SCAN single point, 3 runs (18 atoms, 180 k-points, spin-polarised, light settings): 24 to 33 s each on 16 vCPUs (AMD EPYC), summing to 84 s.", "r²SCAN relaxation (9 atoms, 360 k-points, 5 steps): 32 s on 4 vCPUs (Intel Xeon).", "r²SCAN single point with band energies, 2 runs (9 atoms, 396 k-points): 30 s (bands at 35 k-points) and 34 s (bands at 148 k-points) on 4 vCPUs.", "r²SCAN single point with band energies (9 atoms, 396 k-points, bands at 460 k-points): 18 s on 16 vCPUs (AMD EPYC).", "Together these used 49 vCPU-minutes."]}}